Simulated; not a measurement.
{"formula": "Cs2SrMnCl6", "space_group": "Fm-3m", "property": "electric field gradients and quadrupole couplings", "method": {"name": "r²SCAN+U+rVV10 (U = 1.7 eV on Mn)", "program": "dft", "known_error": "In our tests on 74 crystals, none a known magnet or with a U, 83 quadrupole couplings lay typically 10% from the measured ones, but small ones can be far off, and in four salts with nearly degenerate d orbitals Fe's Mössbauer splittings were mostly 1.6 to 3 times too large."}, "notes": ["The gradients are for atoms at rest. Vzz is the tensor's principal value of largest size. A coupling is the size of eQVzz/h, for the isotope's tabulated quadrupole moment Q (Stone, IAEA, INDC(NDS)-0833, 2021).", "The gradients are those of the magnetic state, whose order, uneven filling of the orbitals or slight distortion can give a site a gradient or an asymmetry that the structure's symmetry forbids. Where it makes a site's atoms differ, the largest is given. An NQR line leaves out the hyperfine field of that order, which would split it.", "The remaining notes are on the crystal's structure and ground state.", "In our tests on five chlorides and bromides, the gap in r²SCAN with a U was up to 1.5 eV too narrow.", "r²SCAN+U+rVV10 can choose the wrong magnetic order, or give one to a crystal that really has none."], "structure": {"cell": {"a": 10.677}, "sites": [["Cs", "8c", 0.25, 0.25, 0.25], ["Sr", "4a", 0, 0, 0], ["Mn", "4b", 0.5, 0.5, 0.5], ["Cl", "24e", 0.2637, 0, 0]], "relaxed_in": "r²SCAN+U+rVV10 (U = 1.7 eV on Mn)", "starting_structure": "a calculated one from the Alexandria database"}, "values": {"sites": {"Cs": {"Vzz_1e21_V_per_m2": 0.0}, "Sr": {"Vzz_1e21_V_per_m2": 0.0}, "Mn": {"Vzz_1e21_V_per_m2": 0.0}, "Cl": {"Vzz_1e21_V_per_m2": 5.57, "asymmetry": 0.0, "Vzz_axis": "along ⟨100⟩ (along its bonds to Mn and Sr)", "isotope": "35Cl", "quadrupole_coupling_size_MHz": 11.0, "highest_NQR_line_MHz": 5.5}}}, "ground_state": {"method": "r²SCAN+U+rVV10", "program": "dft", "energy_above_hull_meV_per_atom": 13, "magnetic_order": "antiferromagnetic"}, "notes_on_the_results": {"notes": ["Among the atoms of Cl, Vzz lies along 3 different directions.", "By Löwdin's projections, Cl's p orbital along the axis of Vzz holds 1.81 electrons, and the two across it 1.87 each on average. These counts move charge from anions to cations, so they compare only between sites with like neighbours, and to about 0.03 electron. In our tests an imbalance of under 0.2 electron followed the gradient poorly.", "The remaining notes are on the crystal's structure and ground state.", "The spins lie 7.5 Å or more apart and hardly couple, so they would be paramagnetic at all but the lowest temperatures."]}, "run_times": {"this_property": ["r²SCAN+U+rVV10 single point with electric field gradients (20 atoms, 64 k-points, spin-polarised): 29 s on 16 vCPUs (Intel Xeon).", "r²SCAN+U+rVV10 single point (20 atoms, 64 k-points, spin-polarised): 41 s on 16 vCPUs (Intel Xeon).", "Together these used 19 vCPU-minutes."]}}